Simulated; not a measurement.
{"formula": "HfCuZn2", "space_group": "F-43m", "property": "plasma frequency and Fermi velocity", "method": {"name": "r²SCAN", "program": "The DFT code and BoltzTraP2 26.3.1", "known_error": "In our tests on 28 metals, its plasma frequencies missed the measured ones by 13% in the median and were mostly too high, most of all in the magnets Fe and FeSn, at 1.7 and 2.6 times the measured."}, "notes": ["BoltzTraP2 interpolated the bands from 120 irreducible k-points. The sums over the Fermi surface are at 300 K, without spin–orbit coupling. The plasma frequency is Drude's, unscreened. All electrons are taken to have one mean free path λ, which isn't calculated. Correlations that make electrons heavier are left out."], "values": {"plasma_frequency_eV": 5.79, "rms_fermi_velocity_1e5_m_per_s": 7.98, "resistivity_times_mean_free_path_1e-16_ohm_m2": 11.8}, "structure": {"cell": {"a": 6.201}, "sites": [["Hf", "4a", 0, 0, 0], ["Cu", "4c", 0.25, 0.25, 0.25], ["Zn", "4b", 0.5, 0.5, 0.5], ["Zn", "4d", 0.75, 0.75, 0.75]], "relaxed_in": "r²SCAN", "starting_structure": "a calculated one from the Open Quantum Materials Database"}, "ground_state": {"method": "r²SCAN", "program": "dft", "energy_above_hull_meV_per_atom": 69, "magnetic_order": "none"}, "notes_on_the_results": {"notes": ["On their own k-mesh, these sums have 0.30 states per eV and atom at the Fermi level."]}, "run_times": {"this_property": ["r²SCAN single point with band energies, 3 runs (4 atoms, 9×9×9 k-mesh): from 9 s (bands at 56 k-points) to 37 s (bands at 320 k-points) on 4 vCPUs (Intel Xeon), summing to 59 s.", "BoltzTraP2, band interpolation and Boltzmann transport, 2 runs (4 atoms, 1 band): 5 s (56 irreducible k-points) and 5 s (120 irreducible k-points) on 4 vCPUs (AMD EPYC).", "Together these used 4.6 vCPU-minutes."]}}